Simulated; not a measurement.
{"formula": "MnNiGe", "space_group": "P6_3/mmc", "property": "surface energy and work function", "of": {"face": "(0 0 0 1)", "termination": "half a plane of Mn, with NiGe at 1.37 Å beneath it as cut"}, "method": {"name": "r²SCAN on a slab", "program": "dft", "known_error": "In our r²SCAN tests on four faces of Fe and Ni, work functions were 0.25 to 1.0 eV too low, and Fe's mean surface energy matched measurement; other magnets' are untested."}, "notes": ["The slab was started in the crystal's magnetic order, and no other was tried at the face.", "The surface stress is rough: in our test on one face of a metal, it went from 0.8 to 1.9 N/m with the mesh and the thickness.", "The moments are sizes, for each element's outermost atoms, however deep those lie. Each is within a sphere whose radius is about 0.4 of its atom's shortest bond, so a change in that bond at the face changes the value by that alone.", "The cut leaves half of one plane on each side, and a face that ends in a whole plane can have very different values.", "The cut breaks 21.0 Mn–Ge (2.71 to 2.73 Å), 21.0 Mn–Ni (2.70 to 2.75 Å), 14.0 Ni–Ge (2.74 Å) and 7.0 Mn–Mn (2.74 Å) bonds per nm², for the two new faces together.", "The slab is bare and stoichiometric. A learned potential (PET-OMat) chose its cut and starting positions, from which r²SCAN relaxed it. A reconstruction may have been missed, and no other thickness was tried.", "The remaining notes are on the crystal's structure and ground state.", "A non-collinear magnetic order, of which none was calculated, may be lower.", "r²SCAN can give a metal moments that are too large, or that the real one lacks, and can choose the wrong order.", "r²SCAN's large moments on Mn made several metals' volumes over 5% too large in our tests."], "caution": "The crystal's structure or ground state is in some doubt; see the notes after the results.", "structure": {"cell": {"a": 4.066, "c": 5.476}, "sites": [["Mn", "2a", 0, 0, 0], ["Ni", "2c", "1/3", "2/3", 0.25], ["Ge", "2d", "1/3", "2/3", 0.75]], "relaxed_in": "r²SCAN", "starting_structure": "a calculated one from the Materials Project", "slab": {"atoms": 24, "thickness_A": 11.0, "surface_cell": {"a": 4.04, "b": 7.09, "gamma": 90.0}}}, "values": {"surface_energy_J_per_m2": 1.25, "work_function_eV": 3.83, "tensile_surface_stress_averaged_over_directions_N_per_m": 1.9, "outer_atoms_move_out_from_slab_middle_A": {"Mn": -0.16}, "moment_within_spheres_of_topmost_atoms_μB": {"Mn": 4.04}, "their_moment_within_spheres_in_the_crystal_μB": {"Mn": 3.76}}, "ground_state": {"method": "r²SCAN", "program": "dft", "energy_above_hull_meV_per_atom": 39, "magnetic_order": "antiferromagnetic"}, "notes_on_the_results": {"notes": ["Another cut of this face gives 1.26 J/m², as the mean of its two sides.", "The remaining notes are on the crystal's structure and ground state.", "The crystal lies 39 meV per atom above another structure of this formula, one from our own calculations in space group P-62m.", "In its magnetic order, a distortion strains the crystal by up to 0.6% and shifts atoms by up to 0.02 Å, which is averaged out in the structure that is given."]}, "run_times": {"this_property": ["The learned potential PET-OMat, first guess at the structure, which DFT may not use (12 atoms): 11 s on 4 vCPUs (AMD EPYC).", "The learned potential PET-OMat, screening and relaxations of candidate slabs, 3 runs (at most 96 atoms): from 51 s (1 face) to 3.3 min (13 faces) on 16 vCPUs (AMD EPYC), summing to 5.2 min.", "r²SCAN relaxation in a fixed cell, 5 runs (spin-polarised, cell with vacuum): from 35 s (24 atoms, 63 k-points, 4 steps) to 3.1 min (36 atoms, 45 k-points, 7 steps) on 16 vCPUs (AMD EPYC), summing to 8.4 min.", "r²SCAN single point, 9 runs (spin-polarised): from 31 s (12 atoms, 1,344 k-points) to 2.3 min (36 atoms, 98 k-points, cell with vacuum) on 16 vCPUs (AMD EPYC), summing to 11 min.", "Together these used 6.6 vCPU-hours.", "These runs were for 5 cuts of its faces together."]}}